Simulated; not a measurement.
{"formula": "Li2AgBr2Cl", "space_group": "Cmc2_1", "property": "Bader charges", "method": {"name": "r²SCAN+rVV10, with Bader's analysis of the density", "program": "our DFT code", "known_error": "In our tests on over 100 crystals, our DFT code's and VASP's mean charges of an element differed by 0.01 e in the median, and by about 0.3 e at most, in perchlorates, where our DFT code's match a calculation with all the electrons."}, "notes": ["A Bader charge is not an oxidation state: in a salt it's usually smaller, and in an alloy it also counts how the atoms share the space.", "Our own script averages the atoms' charges, and gives any maximum of the density on a bond between two like atoms of a non-metal or metalloid to those atoms.", "The remaining notes are on the crystal's structure and ground state.", "r²SCAN+rVV10 puts Cu's and Ag's filled d levels too high, so such a compound's gap is typically 1 to 2 eV too narrow, and can close."], "values": {"mean_charges_e": {"Li": 0.9, "Ag": 0.53, "Br": -0.78, "Cl": -0.76}, "mean_basin_volumes_Å3": {"Li": 3.7, "Ag": 24.3, "Br": 41.4, "Cl": 32.8}}, "structure": {"cell": {"a": 12.265, "b": 7.172, "c": 6.703}, "sites": [["Li", "8b", 0.1614, 0.1735, 0], ["Ag", "4a", 0, 0.3322, 0.4819], ["Br", "8b", 0.1752, 0.1543, 0.6274], ["Cl", "4a", 0, 0.321, 0.0939]], "relaxed_in": "r²SCAN+rVV10", "starting_structure": "a calculated one from the Alexandria database"}, "ground_state": {"method": "r²SCAN+rVV10", "program": "our DFT code", "energy_above_hull_meV_per_atom": 61, "magnetic_order": "none"}, "run_times": {"this_property": ["Our DFT code, r²SCAN+rVV10 single point with Bader charges (12 atoms, 128 k-points): 54 s on 4 vCPUs (Intel Xeon)."]}}